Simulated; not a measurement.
{"formula": "C15H16N2O6", "space_group": "P2_1", "property": "band gap", "method": {"name": "HSE06, without phonons or spin–orbit coupling, but for the values that name the coupling", "program": "dft", "known_error": "In our tests on crystals of molecules or rare-gas atoms, HSE06's gap was 2 to 4.6 eV narrower than our G₀W₀'s and 3.8 narrower than one measured band gap, though 0.3 above one edge of absorption."}, "notes": ["Coordinates of k are in the reciprocal axes of the conventional cell."], "caution": "The crystal's structure or ground state is in some doubt; see the notes after the results.", "values": {"band_gap_eV": 4.65, "gap_type": "indirect, but nearly direct", "valence_top_at": "zone-boundary point k = (0, 0.5, 0)", "conduction_bottom_at": "zone-boundary point k = (0, 0, 0.5)", "least_direct_gap_eV": 4.67, "least_direct_gap_at": "zone-boundary point k = (0, 0, 0.5)", "band_gap_with_spin_orbit_eV": 4.65}, "structure": {"cell": {"a": 7.497, "b": 8.691, "c": 10.814, "beta": 92.65}, "sites": [["C", "2a", 0.0139, 0, 0.3719], ["C", "2a", -0.0099, 0.3436, 0.6009], ["C", "2a", 0.0168, 0.4318, 0.0873], ["C", "2a", 0.0622, 0.5531, 0.7395], ["C", "2a", 0.0698, 0.2417, 0.6855], ["C", "2a", 0.1425, 0.4511, 0.8251], ["C", "2a", 0.1465, 0.2947, 0.7974], ["C", "2a", 0.1885, 0.3361, 0.1083], ["C", "2a", 0.2149, 0.5174, 0.9461], ["C", "2a", 0.2824, 0.3448, 0.235], ["C", "2a", 0.3507, 0.7877, 0.1846], ["C", "2a", 0.4344, 0.9844, 0.6862], ["C", "2a", 0.4736, 0.449, 0.0841], ["C", "2a", 0.5233, 0.722, 0.4335], ["C", "2a", 0.4808, 0.3792, 0.2147], ["H", "2a", 0.0393, 0.9691, 0.8265], ["H", "2a", 0.0682, 0.8029, 0.4865], ["H", "2a", 0.0584, 0.6752, 0.76], ["H", "2a", 0.0772, 0.0801, 0.4369], ["H", "2a", 0.0835, 0.8668, 0.9675], ["H", "2a", 0.0736, 0.1201, 0.6635], ["H", "2a", 0.1656, 0.2151, 0.084], ["H", "2a", 0.2234, 0.7964, 0.1329], ["H", "2a", 0.2104, 0.2144, 0.8622], ["H", "2a", 0.2977, 0.6178, 0.9299], ["H", "2a", 0.3374, 0.7537, 0.711], ["H", "2a", 0.3683, 0.8871, 0.2456], ["H", "2a", 0.397, 0.7429, 0.4766], ["H", "2a", 0.3832, 0.164, 0.5023], ["H", "2a", 0.4614, 0.7779, 0.1232], ["H", "2a", 0.5823, 0.8309, 0.4063], ["O", "2a", 0.0723, 0.565, 0.0222], ["O", "2a", 0.217, 0.3239, 0.3329], ["O", "2a", 0.3348, 0.6484, 0.2558], ["O", "2a", 0.3064, 0.9356, 0.6219], ["O", "2a", 0.4245, 0.7395, 0.7807], ["O", "2a", 0.4104, 0.0263, 0.9608], ["N", "2a", 0.3136, 0.4097, 0.0264], ["N", "2a", 0.4907, 0.6219, 0.328]], "relaxed_in": "r²SCAN+rVV10", "starting_structure": "a measured one from the Crystallography Open Database"}, "ground_state": {"method": "r²SCAN+rVV10", "program": "dft", "energy_above_hull_meV_per_atom": 296, "band_gap_eV": 3.4, "magnetic_order": "none"}, "notes_on_the_results": {"notes": ["Spin–orbit coupling doesn't change the gap in r²SCAN on this structure, and so is taken not to change HSE06's.", "The remaining notes are on the crystal's structure and ground state.", "The crystal's relaxation moved far from the starting structure.", "Its volume ends 6% smaller and its cell's b ends 6% shorter than in the measured structure from which it began. The calculation leaves out thermal and zero-point expansion."]}, "run_times": {"this_property": ["HSE06 single point with band energies (78 atoms, 8 k-points, bands at 4 k-points): 70 s on 16 vCPUs (Intel Xeon).", "r²SCAN single point, 2 runs (78 atoms): 25 s (18 k-points) and 54 s (60 k-points) on 16 vCPUs (Intel Xeon).", "r²SCAN single point with band energies, 2 runs (78 atoms, 18 k-points): 46 s (bands at 28 k-points) and 1.9 min (bands at 47 k-points) on 16 vCPUs (Intel Xeon).", "r²SCAN+SOC single point with band energies (78 atoms, 18 k-points, with a search for the band edges over many further k-points): 5.9 min on 16 vCPUs (Intel Xeon).", "Together these used 2.9 vCPU-hours.", "Of these, the runs added for a study of the band edges with spin–orbit coupling (methods run: r²SCAN, r²SCAN+SOC) used 2.6 vCPU-hours.", "A calculation may also rest on runs that weren't added for it."]}}